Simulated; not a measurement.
{"formula": "C26H10F8", "space_group": "P-1", "property": "effective masses", "method": {"name": "r²SCAN+rVV10 without spin–orbit coupling or phonons, as the bare bands' conductivity masses, averaged over each edge's carriers at 300 K", "program": "The DFT code and BoltzTraP2 26.3.1"}, "notes": ["A carrier's mass is the harmonic mean over directions.", "The distance to the next band is the least at one k-point, among the states within 0.1 eV of the edge.", "Values are capped at 50 mₑ. A heavier mass is only rough, and the interpolation's noise can make it far too light.", "Coordinates of k are in the reciprocal axes of the conventional cell.", "The remaining notes are on the crystal's structure and ground state.", "In a crystal of molecules, the gap in r²SCAN+rVV10 was typically 35 to 45% narrower than by G₀W₀ in our tests."], "structure": {"cell": {"a": 6.583, "b": 8.88, "c": 9.266, "alpha": 107.41, "beta": 104.52, "gamma": 108.72}, "sites": [["C", "2i", 0.0089, 0.06, 0.4617], ["C", "2i", 0.0715, 0.0072, 0.7105], ["C", "2i", 0.1066, 0.2397, 0.5627], ["C", "2i", 0.1674, 0.1831, 0.8045], ["C", "2i", 0.1853, 0.2997, 0.7296], ["C", "2i", 0.2758, 0.6954, 0.1603], ["C", "2i", 0.2785, 0.7964, 0.0708], ["C", "2i", 0.3629, 0.7738, 0.3317], ["C", "2i", 0.3622, 0.6744, 0.4277], ["C", "2i", 0.3689, 0.977, 0.1496], ["C", "2i", 0.4472, 0.7533, 0.5941], ["C", "2i", 0.4556, 0.9589, 0.4134], ["C", "2i", 0.4588, 0.0612, 0.3208], ["H", "2i", 0.2071, 0.5544, 0.0981], ["H", "2i", 0.2096, 0.7338, 0.9382], ["H", "2i", 0.2912, 0.5333, 0.3646], ["H", "2i", 0.3696, 0.0547, 0.079], ["H", "2i", 0.4444, 0.6761, 0.6655], ["F", "2i", 0.0547, 0.9001, 0.7864], ["F", "2i", 0.1266, 0.3571, 0.4986], ["F", "2i", 0.2442, 0.2459, 0.9671], ["F", "2i", 0.2808, 0.4703, 0.8233]], "relaxed_in": "r²SCAN+rVV10", "starting_structure": "a measured one from the Crystallography Open Database"}, "values": {"electron_mass_mₑ": 4.1, "electron_masses_by_direction_mₑ": {"at 12° from c": 1.9, "at 16° from the normal to the ac plane": 5.9, "at 16° from a": 31}, "electron_density_of_states_mass_mₑ": 4.5, "effective_density_of_conduction_states_at_300_K_per_cm3": 2.4e+20, "conduction_bottom_at": "zone-boundary point k = (0, 0, 0.5)", "distance_to_the_next_conduction_band_eV": 0.3, "hole_mass_mₑ": 11, "hole_masses_by_direction_mₑ": {"at 7° from c": 4.7, "at 6° from the normal to the ac plane": 19, "at 11° from a": "over 50"}, "hole_density_of_states_mass_mₑ": 10, "effective_density_of_valence_states_at_300_K_per_cm3": 8.3e+20, "valence_top_at": "zone-boundary point k = (−0.5, 0.5, 0.5)", "distance_to_the_next_valence_band_eV": 0.14}, "ground_state": {"method": "r²SCAN+rVV10", "program": "dft", "energy_above_hull_meV_per_atom": 293, "magnetic_order": "none"}, "notes_on_the_results": {"notes": ["Holes, whose edge lies at the zone-boundary point k = (−0.5, 0.5, 0.5): 4.65 mₑ at 7° from c, 18.7 at 6° from the normal to the ac plane and 98 at 11° from a, with a harmonic mean of 10.8. Their density-of-states mass, with all bands and valleys, is 10.3 mₑ. At the edge's own wavevector, the next band lies 0.43 eV lower. Among the states within 0.1 eV of the edge, that vertical distance falls to about 0.14 eV.", "The remaining notes are on the crystal's structure and ground state.", "Its volume ends 5% smaller than in the measured structure from which it began. The calculation leaves out thermal and zero-point expansion."], "on_the_method": {"known_error": "We have no test on crystals of molecules or on bands as narrow as its electrons' and holes', whose masses depend strongly on the functional, and whose real carriers often hop as small polarons."}}, "run_times": {"this_property": ["r²SCAN+rVV10 single point with band energies, 4 runs (44 atoms, 36 k-points): from 28 s (bands at 76 k-points) to 71 s (bands at 293 k-points) on 16 vCPUs (Intel Xeon), summing to 3.6 min.", "BoltzTraP2, band interpolation and Boltzmann transport (44 atoms, 4 bands, 337 irreducible k-points): 3 s on 4 vCPUs (AMD EPYC).", "Together these used 59 vCPU-minutes."]}}